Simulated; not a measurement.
{"formula": "LaMn4B4", "space_group": "P2/c", "property": "orbital make-up of the electronic states", "method": {"name": "r²SCAN, with Löwdin's projections of the states", "program": "our DFT code", "known_error": "In our tests on 61 crystals, our DFT code and VASP agreed within 0.05 eV on a centre and 1 point on a share nine times in ten, but another choice of orbitals often changes a share by 10 to 60% of itself, and typically moves a centre by 0.1 eV, or by 0.3 for an early metal's d and 0.7 for a metal's p."}, "notes": ["Our DFT code projects the states on free atoms' orbitals, made orthogonal by Löwdin's method, and our own script averages over energy, so counts and shares are approximate.", "A shell's centre is the mean energy of the middle 80% of its filled states, over all its element's atoms, and its marks are the means around their 10% and 90% points. Its count includes its share of the bonds, so a formally empty shell has one too.", "Energies are from the Fermi level, and states are counted down to −12 eV, or −17 for La 5d and B 2p. A shell may have gaps between its marks, so its centre is a mean and needn't be a level. Weight in a distant band can pull a mark far out, and the centre too.", "Densities of states are of both spins, and are converged to about 5%, except beside narrow peaks and in dips. Those at the Fermi level are averaged over about 0.1 eV, so beside a steep edge they take in its tail.", "The rest of the states lies in shells that aren't named, such as most elements' outer s, or in no orbital, as between the atoms. Most metals' empty p shells aren't projected on, so their neighbours' counts and shares take in part of that weight.", "The d shell of La is wide enough to take in part of the neighbours' states, so its weight in the filled states and at the Fermi level can be too high.", "The f shell of La is empty in the free atom, so its count is mixed in from other states, and its weight in the filled states and at the Fermi level depends much on the projection.", "The remaining notes are on the crystal's structure and ground state.", "r²SCAN can give a metal moments that are too large, or that the real one lacks, and can choose the wrong order."], "structure": {"cell": {"a": 7.252, "b": 3.956, "c": 10.279, "beta": 134.22}, "sites": [["La", "2e", 0, 0.2169, 0.25], ["Mn", "4g", 0.2536, 0.1314, 0.6309], ["Mn", "4g", 0.4745, 0.3715, 0.1148], ["B", "4g", 0.1261, 0.3634, 0.047], ["B", "4g", 0.4829, 0.1285, 0.9239]], "relaxed_in": "r²SCAN", "starting_structure": "a calculated one from the Alexandria database"}, "values": {"filled_shells": {"La 5d": {"electrons_per_atom": 2.2, "centre_eV": -3.28, "lower_mark_eV": -8.5, "upper_mark_eV": -0.6}, "La 4f": {"electrons_per_atom": 0.2, "centre_eV": -2.14, "lower_mark_eV": -5.7, "upper_mark_eV": -0.4}, "Mn 3d": {"electrons_per_atom": 5.7, "centre_eV": -2.47, "lower_mark_eV": -4.8, "upper_mark_eV": -0.6}, "B 2p": {"electrons_per_atom": 2.7, "centre_eV": -3.67, "lower_mark_eV": -7.5, "upper_mark_eV": -1.2}}, "states_at_the_fermi_level_per_eV_per_atom": 0.48, "mean_states_per_eV_per_atom_in_ranges_from_the_fermi_level": {"−1.5 to 0 eV": 0.63, "−0.3 to 0 eV": 0.47, "0 to 0.3 eV": 0.39, "0 to 1.5 eV": 0.57}, "shares_at_the_fermi_level_percent": {"Mn 3d": 71, "B 2p": 15, "La 5d": 8, "La 4f": 1, "the rest": 5}, "states_at_the_fermi_level_per_eV_per_atom_of_its_element": {"La 5d": 0.34, "La 4f": 0.064, "Mn 3d": 0.77, "B 2p": 0.16}}, "ground_state": {"method": "r²SCAN", "program": "our DFT code", "energy_above_hull_meV_per_atom": 83, "magnetic_order": "antiferromagnetic"}, "notes_on_the_results": {"notes": ["Within 1.5 eV of the Fermi level the density of states, per eV and atom and averaged over about 0.1 eV, is highest (0.90) at the lower end of that range. Within 1.5 eV of the Fermi level it is lowest (0.25) at +0.35 eV.", "The remaining notes are on the crystal's structure and ground state.", "The crystal's relaxation began in space group P4_2/n with 18 atoms in the primitive cell, and didn't keep that symmetry."]}, "run_times": {"this_property": ["Our DFT code, r²SCAN single point with density of states (36 atoms, 144 k-points, 833-point k-mesh for the density of states, spin-polarised): 8.3 min on 16 vCPUs (Intel Xeon)."]}}